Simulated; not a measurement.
{"formula": "Nb2RuPd", "space_group": "P4/mmm", "property": "Bader charges", "method": {"name": "r²SCAN, with Bader's analysis of the density", "program": "our DFT code", "known_error": "In our tests on over 100 crystals, our DFT code's and VASP's mean charges of an element differed by 0.01 e in the median, and by about 0.3 e at most, in perchlorates, where our DFT code's match a calculation with all the electrons."}, "notes": ["A Bader charge is not an oxidation state: in a salt it's usually smaller, and in an alloy it also counts how the atoms share the space.", "Our own script averages the atoms' charges, and gives any maximum of the density on a bond between two like atoms of a non-metal or metalloid to those atoms.", "Electrons between the atoms, as in an electride, count as an atom's unless the density has a maximum there."], "structure": {"cell": {"a": 2.887, "c": 7.687}, "sites": [["Nb", "2g", 0, 0, 0.234], ["Ru", "1c", 0.5, 0.5, 0], ["Pd", "1d", 0.5, 0.5, 0.5]], "relaxed_in": "r²SCAN", "starting_structure": "a calculated one from the Alexandria database"}, "values": {"mean_charges_e": {"Nb": 0.98, "Ru": -1.06, "Pd": -0.9}, "mean_basin_volumes_Å3": {"Nb": 14.0, "Ru": 17.3, "Pd": 18.7}}, "ground_state": {"method": "r²SCAN", "program": "our DFT code", "energy_above_hull_meV_per_atom": 85, "magnetic_order": "none"}, "run_times": {"this_property": ["Our DFT code, r²SCAN single point with Bader charges (4 atoms, 3,072 k-points): 19 s on 4 vCPUs (AMD EPYC)."]}}